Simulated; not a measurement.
{"material": "P-3m1 PtTe₂(0001) on P6₃/mmc Ru(0001)", "family": "joints between two conductors", "design": {"substrate": "Ru", "film": "PtTe2", "fit": 1}, "method": "One abrupt interface between two stoichiometric slabs in vacuum, at 0 K, with the film strained to the substrate. Indices are on the axes of each space group's standard setting. Each crystal was relaxed beforehand in r²SCAN+rVV10 in VASP. The learned potential PET-MAD ranked its faces and endings, and with D3 chose the arrangement, and but for magnetic metals and some other magnets set the film's thinning and inner displacements and each slab's far face, which DFT holds as they are. r²SCAN+rVV10 in our DFT code (PAW, 480 eV, dipole correction) relaxed up to 6 Å on each side of the interface, and the same atoms of each slab alone, for up to three pairs of endings. The values are those of the pair with the highest work of separation less the cost of its two cuts, which is the potential's less what the bare slabs gain in DFT.", "check_against_measurements": {"summary": "The works were compared with published values for 30 pairs. The 6 pairs of solid elements, whose values rest on estimated surface energies, were 0.27 J/m² off (root mean square), but the 24 of a metal on a carbide, nitride or boride, mostly measured as liquid drops and then raised by 28% (the median by which the solid metals' calculated surface energies exceed their liquids' measured surface tensions), were 1.3 J/m² too high on average, and their differences hardly beat predicting none (1.15 against 1.26 J/m²). The work functions of 41 faces, nearly all of elements, were 0.31 eV off, and 0.11 eV too low on average. Works between other compounds, and the distance, are unchecked. About a fifth of the library was added after this comparison: most of its magnets, ordered alloys and semimetals, every crystal of over 24 atoms, and those with Pr, Nd or a noble gas.", "properties": {"work of separation": {"bar": "missed, with an error in a change of 1.18 J/m², against a bar of 0.45 and 1.44 for predicting no change", "least_change_taken_as_resolved": "1.45 J/m²"}, "contact potential": {"bar": "missed, with an error in a change of 0.41 eV, against a bar of 0.30 and 0.82 for predicting no change", "least_change_taken_as_resolved": "0.45 eV"}}}, "warnings": ["Nothing tests how far the two crystals would react in time, or whether this interface could be grown. Other faces, endings or oxygen contents can give very different values."], "substrate": {"formula": "Ru", "space_group": "P6_3/mmc", "lattice_lengths_A": [2.699, 2.699, 4.267], "face": "(0001)", "cells_in_the_ending": 1, "outer_planes_before_relaxing": "Ru, Ru at 2.1 Å", "bare_work_function_eV": 5.15}, "film": {"formula": "PtTe2", "space_group": "P-3m1", "lattice_lengths_A": [4.042, 4.042, 5.304], "face": "(0001)", "cells_in_the_ending": 1, "outer_planes_before_relaxing": "Te, Pt at 1.4 Å, Te at 2.7 Å", "on_the_relaxed_bare_face": "each element's outermost atom lies at a depth of 0.0 Å for Te and 1.4 Å for Pt", "note": "The lattice lengths are the unstrained crystal's, and the bare levels the strained film's.", "bare_work_function_eV": 4.48}, "fit": "4 cells of PtTe₂(0001) on 9 of Ru(0001), with [1-210] along [11-20], in 56.8 Å² and 90 atoms; the film is strained by +0.2% and +0.2% in the plane and −0.1% along its normal", "values": {"work_of_separation_J_per_m2": 2.11, "shortest_distance_across_A": 2.57, "contact_potential_eV": -0.66}, "standard_errors": {}, "definitions": {"work_of_separation_J_per_m2": "The energy to part the interface into two relaxed slabs, with the film still strained.", "shortest_distance_across_A": "The shortest distance between an atom of the substrate and one of the film.", "contact_potential_eV": "The film's work function less the substrate's, on the bare faces that join."}, "search": ["the learned potential PET-MAD, with D3's dispersion, relaxed 32 placings, and has a work of separation of 2.09 J/m² for this one", "Ru ends, before relaxing and in one cell of its face, in Ru, Ru at 2.1 Å", "PtTe₂ ends, before relaxing and in one cell of its face, in Te, Pt at 1.4 Å, Te at 2.7 Å"], "other_endings": [], "bonding": "shortest distance across 2.57 Å (Te–Ru, the film's atom first); contacts within 1.17 times their covalent radii and 0.7 Å of both atoms' shortest: Te–Ru 19.4 per nm² at 2.57–3.28 Å", "structure": {"cell_A": [[8.097, 0.0, 0.0], [-4.049, 7.013, 0.0], [0.0, 0.0, 40.32]], "symbols": "Ru Ru Ru Ru Ru Ru Ru Ru Ru Ru Ru Ru Ru Ru Ru Ru Ru Ru Ru Ru Ru Ru Ru Ru Ru Ru Ru Ru Ru Ru Ru Ru Ru Ru Ru Ru Ru Ru Ru Ru Ru Ru Ru Ru Ru Ru Ru Ru Ru Ru Ru Ru Ru Ru Te Pt Te Te Pt Te Te Pt Te Te Pt Te Te Pt Te Te Pt Te Te Pt Te Te Pt Te Te Pt Te Te Pt Te Te Pt Te Te Pt Te", "substrate_atoms": 54, "positions_from_the_learned_potential_A": [[0.0, 1.56, 7.0], [1.35, 0.78, 9.05], [-0.0, 1.56, 11.2], [1.35, 0.78, 13.31], [-0.0, 1.56, 15.46], [1.35, 0.78, 17.5], [-1.35, 3.89, 7.0], [0.0, 3.12, 9.05], [-1.35, 3.89, 11.2], [0.0, 3.12, 13.32], [-1.36, 3.89, 15.45], [-0.0, 3.11, 17.53], [-2.7, 6.23, 7.0], [-1.35, 5.45, 9.05], [-2.7, 6.23, 11.2], [-1.35, 5.46, 13.32], [-2.7, 6.23, 15.46], [-1.35, 5.45, 17.53], [2.7, 1.56, 7.0], [4.05, 0.78, 9.05], [2.7, 1.56, 11.2], [4.05, 0.78, 13.32], [2.7, 1.56, 15.46], [4.05, 0.78, 17.53], [1.35, 3.89, 7.0], [2.7, 3.12, 9.05], [1.35, 3.89, 11.2], [2.69, 3.12, 13.32], [1.35, 3.9, 15.49], [2.7, 3.11, 17.53], [0.0, 6.23, 7.0], [1.35, 5.45, 9.05], [-0.0, 6.23, 11.2], [1.35, 5.45, 13.33], [0.0, 6.23, 15.49], [1.35, 5.45, 17.56], [5.4, 1.56, 7.0], [6.75, 0.78, 9.05], [5.4, 1.56, 11.2], [6.75, 0.77, 13.32], [5.4, 1.56, 15.45], [6.75, 0.78, 17.53], [4.05, 3.89, 7.0], [5.4, 3.12, 9.05], [4.05, 3.89, 11.2], [5.4, 3.12, 13.31], [4.05, 3.89, 15.45], [5.4, 3.12, 17.52], [2.7, 6.23, 7.0], [4.05, 5.45, 9.05], [2.7, 6.23, 11.2], [4.04, 5.46, 13.32], [2.7, 6.23, 15.49], [4.06, 5.45, 17.53], [1.34, 0.77, 33.32], [-0.68, 1.94, 31.94], [1.34, 3.11, 30.59], [1.34, 0.78, 27.94], [-0.68, 1.94, 26.58], [1.34, 3.11, 25.22], [1.34, 0.78, 22.69], [-0.67, 1.94, 21.37], [1.34, 3.13, 19.86], [3.37, 4.28, 33.32], [1.35, 5.45, 31.94], [3.37, 6.61, 30.59], [3.37, 4.28, 27.94], [1.34, 5.45, 26.58], [3.37, 6.62, 25.22], [3.33, 4.3, 22.7], [1.34, 5.45, 21.28], [3.35, 6.61, 19.86], [5.39, 0.77, 33.32], [3.37, 1.94, 31.94], [5.39, 3.11, 30.59], [5.39, 0.78, 27.94], [3.37, 1.94, 26.58], [5.39, 3.11, 25.22], [5.39, 0.74, 22.7], [3.35, 1.94, 21.37], [5.39, 3.11, 20.06], [-0.68, 4.28, 33.32], [-2.7, 5.45, 31.94], [-0.68, 6.61, 30.59], [-0.68, 4.28, 27.94], [-2.71, 5.45, 26.58], [-0.68, 6.62, 25.22], [-0.66, 4.3, 22.7], [-2.71, 5.46, 21.36], [-0.67, 6.61, 19.85]], "relaxed_positions_A": [[0.0, 1.56, 7.0], [1.35, 0.78, 9.05], [-0.0, 1.56, 11.2], [1.37, 0.76, 13.36], [0.0, 1.55, 15.46], [1.36, 0.77, 17.53], [-1.35, 3.89, 7.0], [0.0, 3.12, 9.05], [-1.35, 3.89, 11.2], [0.03, 3.1, 13.36], [-1.34, 3.89, 15.46], [0.01, 3.11, 17.53], [-2.7, 6.23, 7.0], [-1.35, 5.45, 9.05], [-2.7, 6.23, 11.2], [-1.32, 5.44, 13.36], [-2.69, 6.23, 15.47], [-1.33, 5.44, 17.53], [2.7, 1.56, 7.0], [4.05, 0.78, 9.05], [2.7, 1.56, 11.2], [4.08, 0.76, 13.36], [2.71, 1.55, 15.47], [4.07, 0.77, 17.53], [1.35, 3.89, 7.0], [2.7, 3.12, 9.05], [1.35, 3.89, 11.2], [2.72, 3.1, 13.36], [1.36, 3.89, 15.51], [2.71, 3.11, 17.54], [0.0, 6.23, 7.0], [1.35, 5.45, 9.05], [-0.0, 6.23, 11.2], [1.38, 5.44, 13.37], [0.01, 6.22, 15.5], [1.36, 5.44, 17.59], [5.4, 1.56, 7.0], [6.75, 0.78, 9.05], [5.4, 1.56, 11.2], [6.77, 0.76, 13.36], [5.41, 1.55, 15.46], [6.75, 0.77, 17.53], [4.05, 3.89, 7.0], [5.4, 3.12, 9.05], [4.05, 3.89, 11.2], [5.42, 3.1, 13.35], [4.06, 3.89, 15.47], [5.41, 3.11, 17.51], [2.7, 6.23, 7.0], [4.05, 5.45, 9.05], [2.7, 6.23, 11.2], [4.07, 5.44, 13.36], [2.7, 6.23, 15.51], [4.05, 5.45, 17.54], [1.37, 0.75, 33.29], [-0.65, 1.92, 31.91], [1.37, 3.09, 30.55], [1.37, 0.76, 27.91], [-0.65, 1.93, 26.55], [1.37, 3.1, 25.19], [1.35, 0.77, 22.7], [-0.66, 1.93, 21.38], [1.34, 3.14, 19.87], [3.4, 4.26, 33.29], [1.38, 5.43, 31.91], [3.4, 6.6, 30.55], [3.4, 4.26, 27.91], [1.37, 5.43, 26.55], [3.4, 6.6, 25.19], [3.33, 4.31, 22.72], [1.34, 5.45, 21.31], [3.34, 6.61, 19.87], [5.42, 0.75, 33.29], [3.4, 1.92, 31.91], [5.42, 3.09, 30.55], [5.42, 0.76, 27.91], [3.4, 1.93, 26.55], [5.42, 3.1, 25.19], [5.39, 0.73, 22.71], [3.36, 1.94, 21.4], [5.39, 3.12, 20.09], [-0.65, 4.26, 33.29], [-2.67, 5.43, 31.91], [-0.65, 6.6, 30.55], [-0.65, 4.26, 27.91], [-2.68, 5.43, 26.55], [-0.65, 6.6, 25.19], [-0.65, 4.3, 22.71], [-2.7, 5.46, 21.4], [-0.69, 6.63, 19.85]], "largest_force_eV_per_A": 0.017}, "run_times": ["structure search with the learned potential PET-MAD and D3 (90 atoms): 94 s on 16 vCPUs (Intel Xeon).", "r²SCAN+rVV10 relaxation of a slab in our DFT code, 3 runs (36 to 90 atoms): 33 to 107 s each on 16 vCPUs (AMD EPYC, Intel Xeon).", "r²SCAN+rVV10 single point of a slab in our DFT code, 3 runs (36 to 90 atoms): 89 to 775 s each on 16 vCPUs (Intel Xeon)."]}